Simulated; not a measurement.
{"layers_of": "dmbd", "formula": "C6H10", "series": "Only the coverage changes.", "abbreviations": {"dmbd": "2,3-dimethylbutadiene, C6H10"}, "face": "RuAl(100)", "about": "Part of a network of reactions for the thermal atomic layer deposition of RuAl on itself. The slab was cut from the crystal at rev-vdW-DF2's lattice (a = 2.993 Å), and is 8.8 Å thick, with its lowest 57% of atoms held and Al outermost. In rev-vdW-DF2 it had the lowest surface energy of 8 endings of 5 low-index faces that aren't polar, each in its smallest cell, at chemical potentials midway between those of the film's equilibria with its two neighbouring solids. In rev-vdW-DF2's tests of this slab with Cl, CO and an adatom, a finer k-mesh than the energies' moved an energy of adsorption by up to 0.02 eV (0.9%), a wider cell (where the site was the same) by 0.02 eV (0.9%), and more held layers by 0.02 eV (1.2%), where the percentages are of those energies' mean size.", "method": "Plane-wave PAW DFT in our DFT code. rev-vdW-DF2 made the structures and vibrations, from starts that learned potentials proposed, and r²SCAN+rVV10, optB88-vdW and RPBE are single points on those structures. optB88-vdW is close kin to rev-vdW-DF2, so their agreement shows little. RPBE has no dispersion, so it binds large fragments too weakly, to the slab and to each other. A star marks what is adsorbed. Energies are electronic, with no zero-point energy unless they say so. PET-MAD ran with D3 dispersion. The slab is Al72Ru54, with its lowest 72 atoms held, in a cell of 1.61 nm² by 27.5 Å, with a dipole correction. Its k-mesh is 2×2 shifted for structures and 3×3 for energies, which are extrapolated from a Gaussian smearing of 0.2 eV. Each energy had a search for lower electronic states. rev-vdW-DF2's also tested for a magnet, and the other methods have spin only where it found one. Each layer is the lowest that was found with every copy whole and touching the slab, and with no atom of the slab over about 1.8 Å from its site. It has to repeat with the cell, so an order that doesn't fit is missed. Copies may not come within bonding distance, of about 1.25 single bonds, except by metal, Si or B atoms, or as bare P. Nothing here tests a layer against breaking up, or against a compound of the film. The cell holds only a few copies, and some counts can't pack evenly in it. So where the binding jumps, and by how much, depends on the cell as well as on the ligand. ", "known_errors": ["Against 9 binding energies of H, O and small molecules on Ru, Rh and Ir, derived from measurements, the mean absolute error was 0.33 eV (29% of the mean size) in rev-vdW-DF2, 0.49 (43%) in r²SCAN+rVV10, 0.33 (29%) in optB88-vdW and 0.29 (25%) in RPBE. In rev-vdW-DF2, all of them were too strong. RPBE's error is mostly that of NH₃ and two alkanes, which it binds too weakly or not at all. In rev-vdW-DF2, 7 differences between them of over 0.2 eV (0.61 on average) were 25% off, and 100% had the right sign. So rev-vdW-DF2 missed our pass mark (0.2 eV and 25%, with differences under 50% off and 85% right in sign). Trends between faces are barely tested. No measured case had a halogen, a precursor or a large ligand, or was on Mo or a compound.", "Against the 7 densest layers seen in vacuum on Ru and Rh, the mean absolute error was 0.10 of a layer (17% of the mean size) in rev-vdW-DF2, 0.14 (23%) in r²SCAN+rVV10, 0.10 (17%) in optB88-vdW and 0.08 (14%) in RPBE. Ours end where one more molecule binds by under 30 kT, partly at assumed temperatures, and Cl's and Br's were 56% and 31% too dense in rev-vdW-DF2, though slow sticking may limit the measured ones. Against 2 measured falls of binding with coverage on Ru, the mean absolute error was 0.18 eV (41% of the mean size) in rev-vdW-DF2, 0.15 (34%) in r²SCAN+rVV10, 0.18 (40%) in optB88-vdW and 0.07 (16%) in RPBE. So rev-vdW-DF2 met our pass mark (20% in the layers, and 0.2 eV and 50% in the falls). No measured case was of a large ligand, or on Mo or a compound.", "For 42 random fragments and faces, a search twice as long from another seed differed by 0.010 eV a copy on average over 216 counts (4% of their mean change with coverage), and 0.24 at worst, where no atom of the slab had moved by over 0.8 Å. Where one had, it was 0.037 eV a copy on average over 69 counts (11% of their mean change with coverage), and 0.23 at worst.", "In 54 random cases with no spin in the narrower cells, VASP's r²SCAN+rVV10 gave the changes in a copy's mean energy with coverage within 0.011 eV of this program's on average (2.4% of their mean size), and 0.05 eV at worst."], "search": "At each count the learned potential PET-MAD began 48 to 112 relaxations, of ordered and random arrangements and of changes to the lowest. Another learned potential also ranked the lowest, with short anneals. DFT relaxed up to 4 of each count, and a lower one may exist.", "reaction": "dmbd(g) → dmbd*", "how_to_read": "A further copy's energy is the mean for those added since the row before. Structures have z from the clean slab's highest atom, and leave out H. Distances between copies leave out H.", "clean_face_in_rev-vdW-DF2": {"sides_Å": [[12.7, 0.0], [0.0, 12.7]], "repeats_of_its_smallest_cell": 18, "work_function_eV": 3.39, "highest_atoms_Å": "Ru 10.58 8.46 -1.25; Ru 6.35 8.46 -1.25; Ru 8.46 6.35 -1.25; Ru 10.58 4.23 -1.25; Ru 2.12 8.46 -1.25; Ru 4.23 6.35 -1.25; Ru 6.35 4.23 -1.25; Ru 8.46 2.12 -1.25; Ru 10.58 0.00 -1.25; Ru 0.00 6.35 -1.24; Ru 2.12 4.23 -1.25; Ru 4.23 2.12 -1.25; Ru 6.35 0.00 -1.25; Ru 8.46 10.58 -1.25; Ru 0.00 2.12 -1.24; Ru 2.12 0.00 -1.25; Ru 4.23 10.58 -1.25; Ru 0.00 10.58 -1.24; Al 10.58 10.58 0.00; Al 6.35 10.58 0.00; Al 8.47 8.46 0.00; Al 10.58 6.35 0.00; Al 2.12 10.58 0.00; Al 4.23 8.46 0.00; Al 6.35 6.35 0.00; Al 8.46 4.23 0.00; Al 10.58 2.12 0.00; Al 0.00 8.46 0.00; Al 2.12 6.35 0.00; Al 4.23 4.23 0.00; Al 6.35 2.12 0.00; Al 8.46 0.00 0.00; Al 0.00 4.23 0.00; Al 2.12 2.12 0.00; Al 4.23 0.00 0.00; Al 0.00 0.00 0.00"}, "layers": [{"copies": 1, "per_nm²": 0.6, "each_further_copy_eV": {"rev-vdW-DF2": -2.01, "r²SCAN+rVV10": -1.95, "optB88-vdW": -2.09, "RPBE": -0.88, "range": "1.21 eV, 70% of their mean size (0.14 eV without RPBE)", "signs": "agree"}, "in_rev-vdW-DF2": {"copies_by_their_bonds": {"C to 1 Al (×2)": 1}, "bonds_to_the_slab_Å": {"C–Al": "2.08"}, "mean_bader_charge_e": -1.54, "work_function_eV": 3.46, "largest_move_of_a_slab_atom_Å": 0.26, "structure_Å": "C 6.17 6.92 2.26; C 4.97 7.76 2.51; C 3.78 6.98 3.02; C 4.97 9.15 2.51; C 6.16 10.00 2.26; C 3.77 9.92 3.02"}}, {"copies": 2, "per_nm²": 1.2, "each_further_copy_eV": {"rev-vdW-DF2": -2.09, "r²SCAN+rVV10": -2.03, "optB88-vdW": -2.2, "RPBE": -0.83, "range": "1.37 eV, 77% of their mean size (0.17 eV without RPBE)", "signs": "agree"}, "mean_of_all_copies_eV": {"rev-vdW-DF2": -2.05, "r²SCAN+rVV10": -1.99, "optB88-vdW": -2.14, "RPBE": -0.86}, "in_rev-vdW-DF2": {"copies_by_their_bonds": {"C to 1 Al (×2)": 2}, "bonds_to_the_slab_Å": {"C–Al": "2.07"}, "to_the_nearest_other_copy_Å": "4.14", "mean_bader_charge_e": -1.53, "work_function_eV": 3.51, "largest_move_of_a_slab_atom_Å": 0.27, "structure_Å": "C 3.66 0.19 2.25; C 2.83 1.39 2.50; C 3.61 2.58 3.02; C 1.43 1.40 2.50; C 0.59 0.20 2.26; C 0.67 2.60 3.01; C 5.76 6.55 2.26; C 4.91 7.75 2.50; C 5.68 8.95 3.01; C 3.52 7.74 2.50; C 2.69 6.54 2.25; C 2.74 8.93 3.02"}}, {"copies": 3, "per_nm²": 1.9, "each_further_copy_eV": {"rev-vdW-DF2": -1.8, "r²SCAN+rVV10": -1.77, "optB88-vdW": -1.91, "RPBE": -0.28, "range": "1.63 eV, 113% of their mean size (0.14 eV without RPBE)", "signs": "agree"}, "mean_of_all_copies_eV": {"rev-vdW-DF2": -1.97, "r²SCAN+rVV10": -1.92, "optB88-vdW": -2.07, "RPBE": -0.66}, "in_rev-vdW-DF2": {"copies_by_their_bonds": {"C to 1 Al (×3)": 2, "C to 1 Al (×2)": 1}, "bonds_to_the_slab_Å": {"C–Al": "2.06 to 2.54"}, "to_the_nearest_other_copy_Å": "3.37 to 3.58", "mean_bader_charge_e": -1.51, "work_function_eV": 3.53, "largest_move_of_a_slab_atom_Å": 0.29, "structure_Å": "C 3.85 0.16 2.25; C 3.07 1.37 2.52; C 3.88 2.54 3.00; C 1.68 1.42 2.45; C 0.82 0.22 2.22; C 0.92 2.63 2.98; C 5.67 6.43 2.24; C 4.84 7.63 2.52; C 5.63 8.79 3.07; C 3.45 7.65 2.53; C 2.59 6.48 2.24; C 2.69 8.86 3.05; C 10.28 -1.47 2.27; C 9.07 -0.62 2.47; C 7.88 -1.40 2.94; C 9.04 0.77 2.46; C 10.23 1.64 2.26; C 7.80 1.50 2.93"}}, {"copies": 4, "per_nm²": 2.5, "each_further_copy_eV": {"rev-vdW-DF2": -1.51, "r²SCAN+rVV10": -1.51, "optB88-vdW": -1.61, "RPBE": 0.41, "range": "2.02 eV, 160% of their mean size (0.10 eV without RPBE)", "signs": "differ, but only by RPBE's"}, "mean_of_all_copies_eV": {"rev-vdW-DF2": -1.85, "r²SCAN+rVV10": -1.82, "optB88-vdW": -1.95, "RPBE": -0.39}, "in_rev-vdW-DF2": {"copies_by_their_bonds": {"C to 1 Al (×3)": 4}, "bonds_to_the_slab_Å": {"C–Al": "2.07 to 2.53"}, "to_the_nearest_other_copy_Å": "3.39", "mean_bader_charge_e": -1.5, "work_function_eV": 3.56, "largest_move_of_a_slab_atom_Å": 0.29, "structure_Å": "C 8.84 7.92 2.25; C 10.05 7.09 2.44; C 11.28 7.85 2.88; C 10.04 5.70 2.44; C 8.82 4.88 2.25; C 11.25 4.92 2.87; C 3.89 0.11 2.24; C 3.09 1.30 2.53; C 3.89 2.48 3.03; C 1.70 1.34 2.47; C 0.85 0.14 2.22; C 0.94 2.52 3.03; C 10.23 -1.47 2.25; C 9.01 -0.64 2.44; C 7.80 -1.43 2.87; C 8.99 0.75 2.44; C 10.21 1.57 2.25; C 7.77 1.51 2.89; C 5.50 6.49 2.22; C 4.64 7.69 2.47; C 5.41 8.87 3.03; C 3.26 7.65 2.53; C 2.46 6.45 2.24; C 2.46 8.83 3.03"}}, {"copies": 5, "per_nm²": 3.1, "each_further_copy_eV": {"rev-vdW-DF2": 1.22, "r²SCAN+rVV10": 1.39, "optB88-vdW": 0.98, "RPBE": 2.44, "range": "1.46 eV, 97% of their mean size (0.41 eV without RPBE)", "signs": "agree"}, "mean_of_all_copies_eV": {"rev-vdW-DF2": -1.24, "r²SCAN+rVV10": -1.17, "optB88-vdW": -1.37, "RPBE": 0.17}, "in_rev-vdW-DF2": {"copies_by_their_bonds": {"C to 1 Al (×2)": 3, "C to 1 Al (×3)": 2}, "bonds_to_the_slab_Å": {"C–Al": "2.03 to 2.55"}, "to_the_nearest_other_copy_Å": "3.01 to 3.37", "mean_bader_charge_e": -1.39, "work_function_eV": 3.9, "largest_move_of_a_slab_atom_Å": 0.31, "structure_Å": "C 1.71 1.61 2.19; C 0.55 0.74 2.47; C -0.65 1.49 2.98; C 0.58 -0.66 2.47; C 1.78 -1.49 2.22; C -0.56 -1.48 3.01; C 1.97 6.45 2.25; C 3.28 6.76 2.86; C 3.40 8.09 3.54; C 4.27 5.82 2.87; C 4.05 4.47 2.30; C 5.59 6.06 3.55; C 6.36 10.11 2.24; C 6.91 10.84 3.44; C 6.20 10.48 4.72; C 7.94 11.73 3.39; C 8.76 11.98 2.17; C 8.41 12.52 4.60; C 8.68 7.80 2.22; C 9.93 7.09 2.50; C 11.02 7.96 3.07; C 10.11 5.72 2.40; C 9.00 4.74 2.18; C 11.38 5.11 2.94; C 4.82 -0.01 2.27; C 4.82 0.93 3.40; C 3.91 0.69 4.58; C 5.76 1.93 3.45; C 6.71 2.12 2.34; C 5.92 2.75 4.71"}}, {"copies": 6, "per_nm²": 3.7, "each_further_copy_eV": {"rev-vdW-DF2": 0.83, "r²SCAN+rVV10": 0.85, "optB88-vdW": 0.6, "RPBE": 2.23, "range": "1.63 eV, 145% of their mean size (0.25 eV without RPBE)", "signs": "agree"}, "mean_of_all_copies_eV": {"rev-vdW-DF2": -0.89, "r²SCAN+rVV10": -0.84, "optB88-vdW": -1.04, "RPBE": 0.52}, "in_rev-vdW-DF2": {"copies_by_their_bonds": {"C to 1 Al (×2)": 6}, "bonds_to_the_slab_Å": {"C–Al": "2.03 to 2.47"}, "to_the_nearest_other_copy_Å": "3.10 to 3.33", "mean_bader_charge_e": -1.16, "work_function_eV": 3.84, "largest_move_of_a_slab_atom_Å": 0.28, "structure_Å": "C 5.98 6.10 2.24; C 6.79 5.74 3.44; C 6.07 5.90 4.76; C 8.05 5.22 3.43; C 8.87 5.04 2.19; C 8.68 4.85 4.76; C 5.94 9.68 2.07; C 6.63 9.53 3.37; C 5.80 9.83 4.61; C 7.89 9.04 3.46; C 8.78 8.75 2.28; C 8.55 8.78 4.79; C -0.17 12.62 2.28; C 0.18 11.60 3.29; C -0.88 11.32 4.33; C 1.41 10.99 3.31; C 2.39 11.26 2.23; C 1.89 10.09 4.41; C 0.07 4.20 2.31; C 0.36 3.17 3.32; C -0.64 3.00 4.43; C 1.55 2.48 3.32; C 2.51 2.64 2.22; C 1.99 1.60 4.46; C -0.13 8.40 2.29; C 0.21 7.37 3.29; C -0.86 7.07 4.30; C 1.45 6.78 3.31; C 2.43 7.04 2.23; C 1.95 5.90 4.42; C 6.32 2.55 2.55; C 6.66 1.24 2.78; C 5.62 0.24 3.13; C 8.06 0.81 2.77; C 8.42 -0.49 2.52; C 9.11 1.81 3.12"}}, {"copies": 7, "per_nm²": 4.3, "each_further_copy_eV": {"rev-vdW-DF2": 1.91, "r²SCAN+rVV10": 2.0, "optB88-vdW": 1.76, "RPBE": 4.66, "range": "2.90 eV, 112% of their mean size (0.24 eV without RPBE)", "signs": "agree"}, "mean_of_all_copies_eV": {"rev-vdW-DF2": -0.49, "r²SCAN+rVV10": -0.43, "optB88-vdW": -0.64, "RPBE": 1.11}, "in_rev-vdW-DF2": {"copies_by_their_bonds": {"C to 1 Al (×2)": 6, "C to 1 Al (×3)": 1}, "bonds_to_the_slab_Å": {"C–Al": "2.01 to 2.18"}, "to_the_nearest_other_copy_Å": "3.08 to 3.26", "mean_bader_charge_e": -1.3, "work_function_eV": 3.94, "largest_move_of_a_slab_atom_Å": 0.36, "structure_Å": "C 7.16 10.50 2.18; C 7.07 11.36 3.39; C 6.64 10.64 4.65; C 7.48 12.66 3.40; C 7.97 13.35 2.16; C 7.42 13.51 4.66; C 4.11 9.42 2.30; C 3.15 9.32 3.39; C 3.49 8.55 4.64; C 2.00 10.09 3.36; C 1.74 10.94 2.20; C 1.11 10.19 4.57; C 2.72 6.35 2.33; C 2.89 5.36 3.40; C 2.09 5.49 4.67; C 3.87 4.40 3.34; C 4.74 4.30 2.16; C 4.17 3.54 4.54; C 12.15 4.51 2.36; C 11.69 3.62 3.49; C 11.81 4.14 4.91; C 11.17 2.38 3.34; C 11.21 1.64 2.06; C 10.65 1.63 4.55; C 8.26 4.14 2.22; C 8.07 5.34 2.86; C 8.60 5.48 4.25; C 7.33 6.49 2.26; C 8.50 7.53 2.02; C 6.36 7.01 3.33; C 10.76 10.83 2.25; C 10.73 9.77 3.31; C 10.00 10.17 4.58; C 11.42 8.61 3.26; C 12.42 8.22 2.23; C 11.34 7.61 4.38; C 1.99 2.21 2.25; C 2.28 1.21 3.26; C 1.23 0.96 4.30; C 3.50 0.54 3.29; C 4.47 0.68 2.19; C 3.89 -0.28 4.47"}}, {"copies": 8, "per_nm²": 5.0, "each_further_copy_eV": {"rev-vdW-DF2": 8.05, "r²SCAN+rVV10": 8.07, "optB88-vdW": 8.23, "RPBE": 11.27, "range": "3.22 eV, 36% of their mean size (0.18 eV without RPBE)", "signs": "agree"}, "mean_of_all_copies_eV": {"rev-vdW-DF2": 0.58, "r²SCAN+rVV10": 0.63, "optB88-vdW": 0.47, "RPBE": 2.38}, "in_rev-vdW-DF2": {"copies_by_their_bonds": {"C to 1 Al (×2)": 7, "C to 1 Al (×2); C to 2 Al and 1 Ru (×2); H to 1 Al (×3)": 1}, "bonds_to_the_slab_Å": {"C–Al": "2.00 to 2.49", "C–Ru": "2.30 to 2.45", "H–Al": "1.92 to 1.98"}, "to_the_nearest_other_copy_Å": "2.78 to 3.12", "mean_bader_charge_e": -1.41, "work_function_eV": 4.18, "largest_move_of_a_slab_atom_Å": 0.6, "structure_Å": "C 12.96 7.81 2.44; C 13.30 6.77 3.48; C 13.53 7.38 4.85; C 13.23 5.41 3.45; C 13.05 4.44 2.30; C 13.40 4.70 4.78; C 7.73 5.11 1.89; C 8.24 5.29 3.26; C 7.32 5.07 4.43; C 9.47 5.80 3.43; C 10.32 6.27 2.29; C 9.99 6.11 4.81; C 3.93 3.79 2.36; C 3.47 3.00 3.51; C 4.02 3.36 4.88; C 2.45 2.12 3.44; C 1.84 1.69 2.16; C 1.86 1.53 4.68; C 1.46 11.24 2.45; C 2.52 11.22 3.50; C 2.13 10.64 4.85; C 3.77 11.75 3.39; C 4.35 12.49 2.23; C 4.68 11.73 4.60; C 4.72 6.22 1.09; C 3.58 6.87 1.91; C 3.60 6.52 3.41; C 3.94 8.34 1.81; C 2.89 9.19 1.23; C 4.78 8.93 2.92; C 10.64 9.74 2.00; C 9.97 9.50 3.29; C 10.81 9.63 4.54; C 8.69 9.03 3.33; C 7.94 8.70 2.09; C 7.92 8.86 4.61; C 6.55 2.09 2.39; C 7.19 1.29 3.49; C 6.98 1.80 4.89; C 7.90 0.14 3.36; C 8.04 -0.60 2.09; C 8.47 -0.48 4.61; C 11.43 0.03 2.17; C 11.41 0.82 3.41; C 11.82 0.12 4.68; C 10.81 2.05 3.41; C 10.15 2.55 2.18; C 10.61 2.88 4.64"}}], "denser_layers": "The search stopped once further copies bound over 3.5 eV more weakly than a lone one on PET-MAD. Beyond 4 in the cell further copies are unbound against dmbd(g) in every method, so those rows are forced packings. A real layer may saturate well before that.", "unevenness": "In rev-vdW-DF2 these counts lie above patches of a thinner and a denser layer: 5 (0.20 eV a cell). Either the copies gather into islands, or the cell or the search missed a lower arrangement.", "lower_structures": ["In rev-vdW-DF2, with 8 in the cell, a start in which a copy rose out of contact with the slab ended 6.73 eV a cell lower, so that layer is at best metastable."], "whether_the_methods_agree_on_further_copies": {"margin_eV": 0.05, "on_each_member's_sign": {"agree": 7, "disagree": 1}, "on_each_pair's_order": {"agree": 27, "disagree": 1}}, "run_times": ["a search for a fragment's layers with the learned potential PET-MAD (270 atoms): 7,916 s on 16 vCPUs (AMD EPYC).", "anneals by molecular dynamics, and relaxations with a learned potential, and not DFT, 8 runs (142 to 254 atoms): 69 to 141 s each on one shared H100.", "relaxations with a learned potential, and not DFT, 8 runs (142 to 254 atoms): 2 to 8 s each on one shared H100.", "rev-vdW-DF2 relaxation of a slab in our DFT code, 33 runs (126 to 254 atoms): 84 to 1,595 s each on 16 vCPUs (AMD EPYC).", "rev-vdW-DF2 single point on a slab in our DFT code, with a search for lower electronic states, 6 runs (126 to 190 atoms): 52 to 442 s each on 16 vCPUs (AMD EPYC).", "r²SCAN+rVV10 single point on a slab in our DFT code, with a search for lower electronic states, 5 runs (126 to 190 atoms): 255 to 352 s each on 16 vCPUs (AMD EPYC).", "optB88-vdW single point on a slab in our DFT code, with a search for lower electronic states, 5 runs (126 to 190 atoms): 91 to 119 s each on 16 vCPUs (AMD EPYC).", "RPBE single point on a slab in our DFT code, with a search for lower electronic states, 5 runs (126 to 190 atoms): 63 to 98 s each on 16 vCPUs (AMD EPYC).", "rev-vdW-DF2 single point on a slab in our DFT code, with a search for lower electronic states, 4 runs (206 to 254 atoms): 233 to 321 s each on 32 vCPUs (AMD EPYC).", "r²SCAN+rVV10 single point on a slab in our DFT code, with a search for lower electronic states, 4 runs (206 to 254 atoms): 149 to 226 s each on 32 vCPUs (AMD EPYC).", "optB88-vdW single point on a slab in our DFT code, with a search for lower electronic states, 4 runs (206 to 254 atoms): 64 to 104 s each on 32 vCPUs (AMD EPYC).", "RPBE single point on a slab in our DFT code, with a search for lower electronic states, 4 runs (206 to 254 atoms): 53 to 69 s each on 32 vCPUs (AMD EPYC)."]}